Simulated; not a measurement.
{"formula": "CaAgRhF6", "space_group": "P4_2nm", "property": "dielectric response", "method": {"name": "r²SCAN perturbation theory, at 0 K", "program": "dft", "known_error": "In our tests against measurements, in r²SCAN, electronic permittivities under 5, in transition metals' compounds, were typically 10% off (4 crystals), and static ones under 20 were 4% off (85, mostly measured at room temperature)."}, "notes": ["The indices and the reflectance, at normal incidence, hold well below the gap and above the vibrations, and the polarisability is by Clausius and Mossotti's relation. A single permittivity is a mean over directions, and the single index and the reflectance follow from the mean electronic permittivity. The principal indices are listed lowest first, and the birefringence is their spread.", "Tensors have x along a and y in the plane of a and b, and a Born tensor is that of the atom at its site's listed position, with a row for each direction of the field. An element's sites are numbered in the structure's order.", "The listed frequencies are harmonic, at Γ and transverse, with each degenerate set given once, and a negative one is imaginary. Stability away from Γ wasn't calculated.", "The static permittivity is for a cell that keeps its shape, so it leaves out any part from a piezoelectric strain.", "The remaining notes are on the crystal's structure and ground state.", "r²SCAN puts Cu's and Ag's filled d levels too high, so such a compound's gap is typically 1 to 2 eV too narrow, and can close."], "caution": "Some of these results are doubtful; see the notes after them.", "structure": {"cell": {"a": 5.111, "c": 10.268}, "sites": [["Ag", "2a", 0, 0, 0], ["Ca", "2a", 0, 0, 0.3274], ["Rh", "2a", 0, 0, 0.664], ["F", "4c", 0.1767, 0.1767, 0.5151], ["F", "4c", 0.1895, 0.1895, 0.805], ["F", "4c", 0.2251, 0.2251, 0.1721]], "relaxed_in": "r²SCAN", "starting_structure": "a calculated one from the Alexandria database"}, "values": {"static_permittivity": 5.92, "electronic_permittivity": 2.87, "ionic_permittivity": 3.04, "refractive_index": 1.69, "principal_refractive_indices": [1.694, 1.694, 1.696], "birefringence": 0.003, "reflectance_below_the_gap": 0.066, "electronic_polarisability_Å3_per_formula_unit": 12.3, "static_permittivity_tensor": [[5.97, 0, 0], [0, 5.97, 0], [0, 0, 5.81]], "electronic_permittivity_tensor": [[2.87, 0, 0], [0, 2.87, 0], [0, 0, 2.88]], "born_charges_e": [{"site": "Ag", "mean": 1.34, "tensor": [[1.26, -0.05, 0], [-0.05, 1.26, 0], [0, 0, 1.49]]}, {"site": "Ca", "mean": 2.58, "tensor": [[2.49, -0.18, 0], [-0.18, 2.49, 0], [0, 0, 2.77]]}, {"site": "Rh", "mean": 2.7, "tensor": [[2.61, -0.34, 0], [-0.34, 2.61, 0], [0, 0, 2.89]]}, {"site": "F1", "mean": -1.02, "tensor": [[-0.82, -0.34, 0.38], [-0.34, -0.82, 0.38], [0.19, 0.19, -1.43]]}, {"site": "F2", "mean": -1.17, "tensor": [[-1.05, -0.55, -0.39], [-0.55, -1.05, -0.39], [-0.4, -0.4, -1.42]]}, {"site": "F3", "mean": -1.12, "tensor": [[-1.32, -0.83, 0.17], [-0.83, -1.32, 0.17], [0.1, 0.1, -0.72]]}], "infrared_active_frequencies_cm-1": [25, 58, 102, 114, 133, 163, 193, 221, 229, 236, 253, 275, 287, 289, 292, 358, 481, 483, 483, 489, 490, 528], "permittivity_that_each_adds": [0.02, 0.11, 0.2, 0.39, 0.15, 0.18, 0.21, 0.06, 0.37, 0.1, 0.05, 0.01, 0.14, 0.05, 0.03, 0.16, 0.29, 0.15, 0.16, 0.16, 0.04, 0.01], "other_optical_frequencies_cm-1": [-18, 39, 95, 149, 177, 178, 200, 209, 212, 293, 316, 375, 490, 522, 553], "highest_polar_longitudinal_frequency_cm-1": 561}, "ground_state": {"method": "r²SCAN", "program": "dft", "energy_above_hull_meV_per_atom": 38, "magnetic_order": "none"}, "notes_on_the_results": {"notes": ["Of the 3.04 that the ions add to the mean permittivity, 0.39 comes from the vibration at 114 cm⁻¹ (kinetic energy 67% F and 23% Ag), 0.37 from that at 229 cm⁻¹ (55% Ca, 32% F and 13% Rh) and 0.29 from that at 481 cm⁻¹ (79% F and 21% Rh).", "The lowest optical vibration's kinetic energy is 100% F, and the highest one's 77% F and 20% Rh.", "The lowest frequency is too near zero to tell whether the crystal would distort, since for such a vibration a real one under 29 cm⁻¹ can't be told from an imaginary one.", "By site, the lowest vibration's kinetic energy is 40% F3, 31% F2 and 29% F1."]}, "run_times": {"this_property": ["r²SCAN DFPT Γ-point phonons, permittivity and Born charges with their ground state (18 atoms, 64 k-points, further k-points of its own for the field's response): 53 s on 16 vCPUs (AMD EPYC)."]}}